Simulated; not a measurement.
{"formula": "Na2SrPbBr6", "space_group": "R3", "property": "relaxed structure and formation energy", "method": {"name": "r²SCAN+rVV10", "program": "dft"}, "notes": ["A learned potential took the relaxation's first steps, and DFT finished it. No distortion of lower symmetry was looked for, except any that an order of spins or orbitals brings, so the crystal may be unstable against one.", "The values with spin–orbit coupling rest on a further run, with no atom moved. All the others leave it out. In our tests on four compounds of Pb, formation energies lay 0.12 eV per atom below measured enthalpies on average without the coupling, and 0.03 below with it.", "The hull is built from a list of measured and predicted phases of these elements, in the same method. Most of those were relaxed by a learned potential and then loosely by DFT, which in a few left the potential's cell as it was.", "Without spin–orbit coupling, which lowers free atoms of Tl, Pb, Bi and Po, the cohesive energy is too high.", "A label such as Na1 counts that element's sites, in the structure's order.", "The formation energy is relative to bcc Na, fcc Sr (ferromagnetic in r²SCAN+rVV10, unlike the real metal; the moments lower that metal by about 8 meV per Sr atom), fcc Pb and solid Br₂.", "Our list of phases has no other structure of this formula, so none was compared.", "Without spin–orbit coupling, the gap in r²SCAN+rVV10 of a halide of Tl or Pb is typically about 10% too narrow.", "With spin–orbit coupling a gap in r²SCAN+rVV10 is usually too narrow, so it needn't be nearer the real one than the gap without."], "values": {"formation_energy_eV_per_atom": -1.727, "energy_above_hull_meV_per_atom": 36, "cohesive_energy_eV_per_atom": 3.35, "band_gap_eV": 4.25, "gap_is_direct": false, "least_direct_gap_eV": 4.32, "density_g_per_cm3": 4.17, "volume_Å3_per_atom": 32.65, "magnetic_order": "none", "formation_energy_with_spin_orbit_eV_per_atom": -1.696, "band_gap_with_spin_orbit_eV": 3.49, "least_direct_gap_with_spin_orbit_eV": 3.55, "dimensions_of_bonding": 3, "is_polar": true, "nearest_neighbours_Å": {"Na–Br": 2.89, "Pb–Br": 3.02, "Sr–Br": 3.02}, "neighbours": {"Na1": "6 Br (3 at 2.89 and 3 at 2.99 Å) [NaBr₆ octahedron, angles 83 to 98°]", "Na2": "6 Br (3 at 2.89 and 3 at 3.00 Å) [NaBr₆ octahedron, angles 83 to 98°]", "Sr": "6 Br (3 at 3.02 and 3 at 3.08 Å) [SrBr₆ octahedron, angles 80 to 103°]", "Pb": "6 Br (3 at 3.02 and 3 at 3.05 Å) [PbBr₆ octahedron, angles 81 to 102°]", "Br1": "2 Na at 2.89 and 3.00 Å, 1 Sr at 3.02 Å and 1 Pb at 3.05 Å", "Br2": "2 Na at 2.89 and 2.99 Å, 1 Pb at 3.02 Å and 1 Sr at 3.08 Å"}, "shortest_distances_of_other_pairs_Å": {"Na–Pb": 3.96, "Na–Sr": 3.96}, "lowest_mixture_of_other_formulas": [{"formula": "NaBr", "space_group": "Fm-3m", "share_of_atoms": 0.4, "formation_energy_eV_per_atom": -1.8, "structure_is_from": "the Materials Project"}, {"formula": "PbBr2", "space_group": "Pnma", "share_of_atoms": 0.3, "formation_energy_eV_per_atom": -1.055, "structure_is_from": "the Materials Project"}, {"formula": "SrBr2", "space_group": "P4/n", "share_of_atoms": 0.3, "formation_energy_eV_per_atom": -2.424, "structure_is_from": "the Materials Project"}], "energy_above_that_mixture_meV_per_atom": 36}, "structure": {"cell": {"a": 7.502, "c": 20.097}, "sites": [["Na", "3a", 0, 0, 0], ["Na", "3a", 0, 0, 0.4994], ["Sr", "3a", 0, 0, 0.1973], ["Pb", "3a", 0, 0, 0.6964], ["Br", "9b", 0.019, 0.3136, 0.596], ["Br", "9b", 0.0189, 0.7041, 0.0954]], "relaxed_in": "r²SCAN+rVV10", "before_relaxation": {"source": "a calculated one from the Alexandria database", "space_group": "R3", "cell": {"a": 7.651, "c": 20.597}, "sites": [["Na", "3a", 0, 0, 0], ["Na", "3a", 0, 0, 0.4993], ["Sr", "3a", 0, 0, 0.1975], ["Pb", "3a", 0, 0, 0.6965], ["Br", "9b", 0.0098, 0.308, 0.5982], ["Br", "9b", 0.0096, 0.7009, 0.0978]]}}, "notes_on_the_results": {"notes": ["Through its 6 Br, Na1 shares a face with 1 Sr, edges with 3 Pb, and corners with 6 Na (Na–Br–Na 137°) and 3 Sr. Through its 6 Br, Na2 shares a face with 1 Pb, edges with 3 Sr, and corners with 6 Na (Na–Br–Na 137°) and 3 Pb. Through its 6 Br, Sr shares a face with 1 Na, edges with 3 Na, and corners with 3 Na and 6 Pb. Through its 6 Br, Pb shares a face with 1 Na, edges with 3 Na, and corners with 3 Na and 6 Sr.", "No moments survive from a start with parallel spins.", "The band gap is indirect, from a point near k = (0.29, −0.1, 0.17) to the zone-boundary point k = (0, 0, 1.5). The least direct gap lies at the zone-boundary point k = (0, 0, 1.5). Here k is in the reciprocal axes of the conventional cell."], "on_the_method": {"known_error": "On compounds with a large volume per atom in our tests, it missed measured formation enthalpies by 0.06 eV per atom and volumes by 1.7% on average. Its competing phases and elements may have used any of our builds. Put on one zero, their energies agreed within 0.13 meV per atom in nine of ten, but about one magnetic run in fifty ended in another state."}}, "run_times": {"relaxation_and_ground_state": ["The learned potential PET-MAD, first guess at the structure, which DFT may not use (10 atoms): 11 s on 4 vCPUs (Intel Xeon).", "r²SCAN+rVV10 single point, 3 runs (10 atoms): from 6 s (25 k-points) to 20 s (5×5×5 k-mesh) on 4 vCPUs (Intel Xeon), summing to 39 s.", "r²SCAN+rVV10 relaxation (10 atoms, 3×3×3 k-mesh, 6 steps): 11 s on 4 vCPUs (AMD EPYC).", "r²SCAN+rVV10 single point with band energies (10 atoms, 3×3×3 k-mesh, bands at 52 k-points): 12 s on 16 vCPUs (Intel Xeon).", "r²SCAN+rVV10 single point with band energies (10 atoms, 3×3×3 k-mesh, bands at 18 k-points): 14 s on 4 vCPUs (Intel Xeon).", "r²SCAN+rVV10+SOC single point with band energies, 2 runs (10 atoms, 25 k-points): 10 s (bands at 10 k-points) and 12 s (with a search for the band edges over many further k-points) on 16 vCPUs (Intel Xeon).", "Together these used 14 vCPU-minutes."]}}